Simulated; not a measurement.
{"formula": "Li7TaO6", "space_group": "R3", "property": "infrared spectrum", "method": {"name": "r²SCAN, from the harmonic vibrations at Γ and the Born charges", "program": "dft", "known_error": "In our tests of r²SCAN on 200 measured infrared and Raman lines of 41 crystals, half of the frequencies were within 1.6% and nine in ten within 7%, soft ones worst, but no intensity was compared with a measurement."}, "notes": ["By symmetry, the optical modes are 13A + 13E, seen in both Raman and infrared spectra.", "The lines are at their harmonic, transverse frequencies. Stability away from Γ wasn't calculated. Only some are described one by one, mostly the strongest. Intensities are areas, averaged over directions and for a mole of the formula as it's written. A relative one has the largest as 100. Brackets give the direction of the field that is absorbed. Only the main shares of the kinetic energy are given. A line with no motion named may still stretch bonds.", "The values leave out spin–orbit coupling.", "The remaining notes are on the crystal's structure and ground state.", "In a wide-gap oxide of Ti, V, Nb, Ta, Mo or W, the gap in r²SCAN is typically 0 to 15% below the measured edge of absorption, by our tests."], "structure": {"cell": {"a": 5.516, "c": 14.576}, "sites": [["Li", "3a", 0, 0, 0], ["Li", "9b", 0.0061, 0.3893, 0.4619], ["Li", "9b", 0.0161, 0.729, 0.5641], ["Ta", "3a", 0, 0, 0.3476], ["O", "9b", 0.0487, 0.6766, 0.095], ["O", "9b", 0.0556, 0.3538, 0.9322]], "relaxed_in": "r²SCAN", "starting_structure": "a calculated one from the Materials Project"}, "values": {"infrared_active_lines": 26, "strongest_line_cm-1": 536, "its_intensity_km_per_mol": 1784, "total_intensity_km_per_mol": 9417, "highest_polar_longitudinal_frequency_cm-1": 797, "lines": [{"frequency_cm-1": 189, "symmetry": "E (⊥ c)", "relative_intensity": 23, "raman_active": true, "kinetic_energy": "O 63%, Li 35%"}, {"frequency_cm-1": 295, "symmetry": "A (∥ c)", "relative_intensity": 73, "raman_active": true, "kinetic_energy": "O 78%"}, {"frequency_cm-1": 331, "symmetry": "A (∥ c)", "relative_intensity": 29, "raman_active": true, "kinetic_energy": "O 65%, Li 35%"}, {"frequency_cm-1": 388, "symmetry": "E (⊥ c)", "relative_intensity": 30, "raman_active": true, "kinetic_energy": "Li 71%, O 27%"}, {"frequency_cm-1": 433, "symmetry": "E (⊥ c)", "relative_intensity": 51, "raman_active": true, "kinetic_energy": "Li 59%, O 41%", "motion": "stretches Li–O"}, {"frequency_cm-1": 434, "symmetry": "A (∥ c)", "relative_intensity": 32, "raman_active": true, "kinetic_energy": "Li 81%, O 18%", "motion": "stretches Li–O"}, {"frequency_cm-1": 536, "symmetry": "E (⊥ c)", "relative_intensity": 100, "raman_active": true, "kinetic_energy": "O 77%, Li 23%"}, {"frequency_cm-1": 549, "symmetry": "A (∥ c)", "relative_intensity": 29, "raman_active": true, "kinetic_energy": "O 71%, Li 29%", "motion": "stretches Ta–O and Li–O"}, {"frequency_cm-1": 647, "symmetry": "E (⊥ c)", "relative_intensity": 27, "raman_active": true, "kinetic_energy": "Li 78%, O 21%", "motion": "stretches Li–O"}, {"frequency_cm-1": 757, "symmetry": "A (∥ c)", "relative_intensity": 2, "raman_active": true, "kinetic_energy": "O 95%", "motion": "stretches Ta–O"}], "all_absorbing_lines_cm-1": [189, 216, 227, 265, 289, 295, 331, 337, 356, 384, 388, 433, 434, 447, 455, 484, 486, 527, 536, 549, 575, 591, 604, 622, 647, 757], "their_relative_intensities": [23, 9, 3, 0, 27, 73, 29, 8, 11, 0, 30, 51, 32, 2, 8, 0, 12, 2, 100, 29, 21, 5, 22, 1, 27, 2]}, "ground_state": {"method": "r²SCAN", "program": "dft", "energy_above_hull_meV_per_atom": 35, "magnetic_order": "none"}, "notes_on_the_results": {"notes": ["The Born charges, as means over directions and each element's atoms, are 1.02 for Li, 5.62 for Ta and −2.12 for O."]}, "run_times": {"this_property": ["r²SCAN DFPT Γ-point phonons, permittivity and Born charges with their ground state (14 atoms, 4×4×4 k-mesh, 4×4×4 k-mesh for the field's response in a reduced basis): 3.1 min on 16 vCPUs (AMD EPYC)."]}}